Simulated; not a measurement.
{"formula": "C18H12F4MnN2O6", "space_group": "P-1", "property": "magnetic ordering temperature, exchange couplings and magnons", "method": {"name": "r²SCAN+rVV10 fit to collinear orders' energies, with a classical Monte Carlo", "program": "The DFT code and UppASD 6.0.2", "known_error": "On insulators in our tests, it came within a quarter of the measured ordering temperature for 8 of 17, and was mostly too high."}, "notes": ["These values belong to the calculated collinear order, which may well not be the real one, and another order would have others.", "The couplings are from the energies of collinear orders, with the relaxed crystal held. 14 runs were made, in cells of up to 86 atoms. The k-meshes have 12 to 18 points.", "The Curie–Weiss temperature is much rougher than an ordering temperature, and can have the wrong sign where couplings compete.", "With the same couplings, quantum spins S would have mean-field and Curie–Weiss temperatures (S + 1)/S times as large as these classical ones.", "For Cr, Mn, Fe and Ni, r²SCAN's couplings are about 1.2 to 2.2 times too strong (judging by Alaei et al., arXiv:2504.15764). Classical spins order too low, which partly hides that in the temperature.", "The remaining notes are on the crystal's structure and ground state.", "Without a U, the gap in r²SCAN+rVV10 of a compound with moments on an open d shell can be several times too narrow.", "r²SCAN+rVV10 can choose the wrong magnetic order, or give one to a crystal that really has none."], "caution": "Some of these results are doubtful; see the notes after them.", "values": {"curie_temperature_K": null}, "structure": {"cell": {"a": 6.893, "b": 7.869, "c": 8.135, "alpha": 93.4, "beta": 109.57, "gamma": 87.85}, "sites": [["N", "2i", 0.0023, 0.1905, 0.8024], ["H", "2i", 0.128, 0.7692, 0.6283], ["H", "2i", 0.1245, 0.3757, 0.9958], ["H", "2i", 0.1276, 0.5972, 0.8002], ["H", "2i", 0.1264, 0.9723, 0.412], ["H", "2i", 0.3428, 0.868, 0.9012], ["H", "2i", 0.3866, 0.9336, 0.0928], ["Mn", "1a", 0, 0, 0], ["C", "2i", 0.0009, 0.436, 0.5632], ["C", "2i", 0.0695, 0.7289, 0.4917], ["C", "2i", 0.0677, 0.8454, 0.3702], ["C", "2i", 0.0703, 0.3484, 0.8561], ["C", "2i", 0.0717, 0.4731, 0.7437], ["C", "2i", 0.3676, 0.1977, 0.267], ["C", "2i", 0.4343, 0.3548, 0.3871], ["C", "2i", 0.4616, 0.3518, 0.5635], ["C", "2i", 0.4738, 0.5056, 0.3254], ["O", "2i", 0.1779, 0.1673, 0.2147], ["O", "2i", 0.285, 0.8703, 0.9959], ["O", "2i", 0.5049, 0.1115, 0.2307], ["F", "2i", 0.4258, 0.2083, 0.6282], ["F", "2i", 0.4511, 0.5137, 0.1561]], "relaxed_in": "r²SCAN+rVV10", "starting_structure": "a measured one from the Crystallography Open Database"}, "ground_state": {"method": "r²SCAN+rVV10", "program": "dft", "energy_above_hull_meV_per_atom": 283, "magnetic_order": "ferromagnetic", "kind_of_order_is_decided_in_this_method": false}, "notes_on_the_results": {"notes": ["The fit is too poor for any of the figures below to be given as a value. Such a misfit comes from couplings of more than two spins, from orbitals that are filled differently in different orders, or from longer couplings than could be fitted.", "They are fitted to E = −Σ J e·e over pairs of unit vectors, so a positive J favours parallel spins. There are 4 couplings, out to 8.7 Å, which take in those of longer bonds. Of the couplings, 3 are too small to tell from none, and taken as none. The fit misses the energies by 0.09 meV per spin, where those energies span 0.39 meV per spin. The spins are Mn 5.0 μB, by the orders' net moments.", "The chief couplings in meV, each with the first atom's number of such neighbours: Mn–Mn −0.13 (2 at 6.89 Å).", "All of one atom's couplings add up to: Mn −0.26 meV.", "Cooled in UppASD, the model ends in a spiral or canted state, 0.26 meV per spin below this order. In that state the Mn–Mn pairs at 6.89 Å that are parallel in this order have a mean cosine of −1.00.", "In a classical Monte Carlo (UppASD) it is disordered even at a twenty-fifth of the 1.0 K of mean field, so no ordering temperature or magnons are given. Its couplings of over a twentieth of the strongest join the spins only into chains. The Curie–Weiss temperature is −1.0 K.", "The remaining notes are on the crystal's structure and ground state.", "Its volume ends 10% smaller than in the measured structure from which it began. The calculation leaves out thermal and zero-point expansion.", "The magnetic order is undecided, since the lowest states are too close to rank with confidence."]}, "run_times": {"this_property": ["r²SCAN+rVV10 single point, 14 runs (86 atoms, spin-polarised): from 15 s (12 k-points) to 30 s (18 k-points) on 16 vCPUs (AMD EPYC), summing to 5.1 min.", "UppASD, classical Heisenberg Monte Carlo temperature scan with the model's ground state (1 spin and 1 coupling per cell, supercells of some thousands of spins): 19 s on 16 vCPUs (AMD EPYC).", "Together these used 87 vCPU-minutes."]}}